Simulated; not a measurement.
{"formula": "CsK2CdCl5", "space_group": "Immm", "property": "effective masses", "method": {"name": "r²SCAN+rVV10 without spin–orbit coupling or phonons, as the bare bands' conductivity masses, averaged over each edge's carriers at 300 K", "program": "The DFT code and BoltzTraP2 26.3.1", "known_error": "In our tests against HSE06 with spin–orbit coupling, r²SCAN's mean masses were 8% off for the electrons of 12 semiconductors and 13% off for the holes of nine, which were mostly too light."}, "notes": ["A carrier's mass is the harmonic mean over directions.", "The distance to the next band is the least at one k-point, among the states within 0.1 eV of the edge.", "Values are capped at 50 mₑ. A heavier mass is only rough, and the interpolation's noise can make it far too light.", "Coordinates of k are in the reciprocal axes of the conventional cell.", "The remaining notes are on the crystal's structure and ground state.", "The gap of a halide in r²SCAN+rVV10 is typically 25 to 35% too narrow, by our tests."], "values": {"electron_mass_mₑ": 0.56, "electron_masses_by_direction_mₑ": {"along a": 0.44, "along b": 0.61, "along c": 0.68}, "electron_density_of_states_mass_mₑ": 0.55, "effective_density_of_conduction_states_at_300_K_per_cm3": 1e+19, "conduction_bottom_at": "Γ", "distance_to_the_next_conduction_band_eV": 1.64, "hole_mass_mₑ": 2.0, "hole_masses_by_direction_mₑ": {"along b": 0.67, "along a": 40, "along c": "over 50"}, "hole_density_of_states_mass_mₑ": 9.5, "effective_density_of_valence_states_at_300_K_per_cm3": 7.4e+20, "valence_top_at": "zone-boundary point k = (0, 0, 1)", "distance_to_the_next_valence_band_eV": 0.09}, "structure": {"cell": {"a": 5.079, "b": 7.429, "c": 14.717}, "sites": [["Cs", "2a", 0, 0, 0], ["K", "4j", 0.5, 0, 0.2932], ["Cd", "2c", 0.5, 0.5, 0], ["Cl", "2d", 0.5, 0, 0.5], ["Cl", "8l", 0, 0.2429, 0.3694]], "relaxed_in": "r²SCAN+rVV10", "starting_structure": "a calculated one from the Alexandria database"}, "ground_state": {"method": "r²SCAN+rVV10", "program": "dft", "energy_above_hull_meV_per_atom": 19, "magnetic_order": "none"}, "notes_on_the_results": {"notes": ["Holes, whose edge lies at the zone-boundary point k = (0, 0, 1): 0.67 mₑ along b, 39.9 along a and 180 along c, with a harmonic mean of 1.96. Their density-of-states mass, with all bands and valleys, is 9.52 mₑ. At the edge's own wavevector, the next band lies 0.22 eV lower. Among the states within 0.1 eV of the edge, that vertical distance falls to about 0.09 eV."]}, "run_times": {"this_property": ["r²SCAN+rVV10 single point with band energies, 2 runs (9 atoms, 45 k-points): 9 s (bands at 1 k-point) and 18 s (bands at 42 k-points) on 4 vCPUs (Intel Xeon).", "r²SCAN+rVV10 single point with band energies, 5 runs (9 atoms, 45 k-points): from 4 s (bands at 57 k-points) to 19 s (bands at 246 k-points) on 16 vCPUs, summing to 47 s.", "BoltzTraP2, band interpolation and Boltzmann transport (9 atoms, 6 bands, 558 irreducible k-points): 18 s on 4 vCPUs (AMD EPYC).", "Together these used 16 vCPU-minutes."]}}